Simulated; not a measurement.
{"formula": "Ca5SnCl12", "space_group": "C2/m", "property": "electric field gradients and quadrupole couplings", "method": {"name": "r²SCAN+rVV10", "program": "dft", "known_error": "In our tests on 74 crystals, 83 quadrupole couplings of various elements lay typically 10% from the measured ones, and within 25% four times in five, though small ones can be far off."}, "notes": ["The gradients are for atoms at rest. Vzz is the tensor's principal value of largest size. A coupling is the size of eQVzz/h, for the isotope's tabulated quadrupole moment Q (Stone, IAEA, INDC(NDS)-0833, 2021). A site's number counts its element's sites in the structure's order.", "Spin–orbit coupling is left out, which can move the gradients at and beside Sn. In our tests it moved some heavy elements' by next to nothing, and Bi's in Bi₂Se₃ by over half.", "The remaining notes are on the crystal's structure and ground state.", "The gap of a halide in r²SCAN+rVV10 is typically 25 to 35% too narrow, by our tests."], "values": {"sites": {"Ca1": {"Vzz_1e21_V_per_m2": 1.63, "asymmetry": 0.03, "isotope": "43Ca", "quadrupole_coupling_size_MHz": 1.61, "highest_NQR_line_MHz": 0.345}, "Ca2": {"Vzz_1e21_V_per_m2": 1.63, "asymmetry": 0.02, "isotope": "43Ca", "quadrupole_coupling_size_MHz": 1.61, "highest_NQR_line_MHz": 0.345}, "Ca3": {"Vzz_1e21_V_per_m2": 1.26, "asymmetry": 0.0, "isotope": "43Ca", "quadrupole_coupling_size_MHz": 1.24, "highest_NQR_line_MHz": 0.266}, "Sn": {"Vzz_1e21_V_per_m2": 3.93, "asymmetry": 0.0}, "Cl1": {"Vzz_1e21_V_per_m2": 3.48, "asymmetry": 0.62, "Vzz_axis": "towards a neighbouring Sn", "isotope": "35Cl", "quadrupole_coupling_size_MHz": 6.88, "highest_NQR_line_MHz": 3.65}, "Cl2": {"Vzz_1e21_V_per_m2": -2.11, "asymmetry": 0.01, "Vzz_axis": "at 59° to its shortest bond (to Ca)", "isotope": "35Cl", "quadrupole_coupling_size_MHz": 4.18, "highest_NQR_line_MHz": 2.09}, "Cl3": {"Vzz_1e21_V_per_m2": -2.08, "asymmetry": 0.01, "Vzz_axis": "at 59° to its shortest bond (to Ca)", "isotope": "35Cl", "quadrupole_coupling_size_MHz": 4.11, "highest_NQR_line_MHz": 2.06}, "Cl4": {"Vzz_1e21_V_per_m2": 3.49, "asymmetry": 0.62, "Vzz_axis": "towards a neighbouring Sn", "isotope": "35Cl", "quadrupole_coupling_size_MHz": 6.89, "highest_NQR_line_MHz": 3.66}}}, "structure": {"cell": {"a": 7.134, "b": 12.357, "c": 11.571, "beta": 78.14}, "sites": [["Ca", "2a", 0, 0, 0], ["Ca", "4g", 0, 0.3333, 0], ["Ca", "4h", 0, 0.1667, 0.5], ["Sn", "2d", 0, 0.5, 0.5], ["Cl", "4i", 0.1133, 0, 0.6258], ["Cl", "4i", 0.2934, 0, 0.1215], ["Cl", "8j", 0.2074, 0.1664, 0.8786], ["Cl", "8j", 0.1304, 0.3276, 0.6258]], "relaxed_in": "r²SCAN+rVV10", "starting_structure": "a calculated one from the Alexandria database"}, "ground_state": {"method": "r²SCAN+rVV10", "program": "dft", "energy_above_hull_meV_per_atom": 39, "magnetic_order": "none"}, "notes_on_the_results": {"notes": ["By Löwdin's projections, Cl1's p orbital along the axis of Vzz holds 1.77 electrons, and the two across it 1.86 each on average; Cl2's p orbital along the axis of Vzz holds 1.87 electrons, and the two across it 1.84 each on average; Cl4's p orbital along the axis of Vzz holds 1.77 electrons, and the two across it 1.86 each on average. These counts move charge from anions to cations, so they compare only between sites with like neighbours, and to about 0.03 electron. In our tests an imbalance of under 0.2 electron followed the gradient poorly."]}, "run_times": {"this_property": ["r²SCAN+rVV10 single point with electric field gradients (18 atoms, 81 k-points): 13 s on 16 vCPUs (Intel Xeon).", "r²SCAN+rVV10 single point (18 atoms, 81 k-points): 8 s on 16 vCPUs (AMD EPYC).", "Together these used 5.6 vCPU-minutes."]}}